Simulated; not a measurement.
{"material": "amorphous Ta₃₅Ti₇Te₅₈ oxide", "nominal_atomic_percent": {"O": 68.5, "Ta": 11.02, "Te": 18.27, "Ti": 2.2}, "how_its_cells_were_made": "The learned potential PET-MAD-S 1.6 cooled 6 melts of about 100 atoms (starting temperature 3600 to 4400 K) at 78 to 96 K/ps, with its pressure corrected to DFT's, to 45% of their starting temperature, and then to 300 K in a few ps. VASP, in r²SCAN+rVV10 without spin, then relaxed each glass's atoms and volume at 0 K. Springs kept the hot anions from pairing. So fast a quench leaves more disorder than a real glass has, and the composition may really crystallise or unmix.", "cell": "Number 2 of 6. One cell's values scatter about the glass's.", "atoms_in_the_cell": {"O": 67, "Ta": 10, "Te": 19, "Ti": 2}, "structure": {"method": "A learned potential's quench, last relaxed in r²SCAN+rVV10 by our DFT code.", "cubic_cell_side_angstrom": 11.388, "positions_angstrom": {"O": [[2.07, 4.91, 3.61], [11.16, 3.78, 7.66], [5.24, 8.84, 5.18], [0.57, 10.75, 4.23], [7.74, 1.77, 9.83], [4.74, 3.24, 5.43], [5.99, 3.66, 0.04], [8.44, 7.93, 9.77], [1.69, 9.68, 2.2], [4.49, 5.87, 1.07], [9.08, 1.46, 0.66], [1.42, 10.39, 10.13], [4.72, 11.22, 3.9], [5.33, 10.27, 1.41], [5.78, 0.85, 0.15], [5.78, 0.35, 9.19], [5.73, 3.05, 8.49], [7.79, 8.61, 6.23], [4.09, 8.42, 7.44], [8.46, 10.98, 8.64], [2.25, 1.91, 3.06], [2.57, 0.28, 0.64], [6.4, 7.05, 7.71], [10.14, 8.8, 4.83], [1.4, 7.74, 7.13], [6.26, 10.7, 6.89], [1.31, 1.67, 10.53], [6.23, 8.44, 0.06], [8.88, 11.09, 5.8], [2.77, 1.63, 5.56], [10.2, 6.29, 11.05], [6.69, 1.24, 2.69], [1.32, 7.8, 4.08], [11.34, 1.87, 5.39], [4.42, 3.53, 2.93], [3.97, 10.16, 10.41], [8.9, 8.21, 1.11], [0.31, 10.74, 7.0], [3.95, 2.16, 10.4], [9.06, 2.19, 7.04], [2.05, 3.83, 9.18], [6.98, 1.55, 5.24], [6.63, 7.02, 2.46], [7.72, 10.58, 11.18], [9.22, 4.16, 1.28], [2.18, 3.4, 0.77], [8.59, 3.2, 3.77], [4.78, 6.72, 9.95], [0.11, 0.4, 1.37], [1.43, 1.69, 7.71], [2.39, 7.78, 9.55], [11.26, 2.78, 2.24], [10.95, 3.82, 10.53], [10.24, 6.77, 6.88], [11.0, 8.18, 9.17], [10.29, 10.25, 10.97], [7.19, 4.19, 6.2], [2.35, 4.08, 6.07], [0.29, 8.4, 0.52], [2.78, 10.38, 5.77], [6.17, 9.08, 9.07], [2.2, 5.84, 11.1], [10.87, 6.0, 3.04], [7.17, 5.21, 9.01], [9.21, 0.66, 3.29], [10.41, 1.28, 9.38], [7.18, 6.09, 11.34]], "Ta": [[6.74, 7.12, 9.7], [0.82, 10.27, 0.52], [5.99, 8.82, 7.02], [0.25, 2.65, 9.21], [9.45, 2.4, 2.28], [10.02, 8.23, 10.88], [9.03, 0.4, 10.47], [5.85, 10.34, 10.66], [1.1, 0.35, 5.77], [3.1, 3.3, 4.12]], "Te": [[9.5, 9.37, 6.52], [7.18, 0.75, 7.86], [2.81, 0.45, 10.05], [3.45, 7.26, 11.18], [10.17, 3.24, 6.1], [7.7, 0.05, 4.22], [3.19, 4.07, 10.72], [6.25, 5.23, 1.32], [0.12, 6.64, 8.17], [3.0, 2.71, 7.17], [5.0, 0.69, 1.98], [5.98, 4.75, 7.65], [0.11, 9.15, 3.32], [0.67, 5.96, 4.42], [2.47, 9.01, 8.11], [10.88, 4.92, 0.74], [6.54, 3.31, 4.55], [3.76, 9.66, 4.32], [7.19, 8.64, 1.76]], "Ti": [[5.98, 2.3, 10.29], [1.41, 1.8, 1.45]]}}, "density": {"method": "The volume that VASP's r²SCAN+rVV10 gave after the learned potential's quench.", "known_error": "It was 4% from the measured density (root mean square) in 45 oxide glasses and dense films.", "g_per_cm3": 6.07}, "thermal_conductivity": {"method": "Calculated by the harmonic theory of Allen and Feldman, in r²SCAN+rVV10 without spin, by our plane-wave PAW DFT code. That relaxed the cell's atoms again at its volume, to 0.003 eV/Å, and found its force constants by perturbation theory, at 500 eV and Γ. They were interpolated to 4×4×4 wavevectors, with the long-ranged forces of the Born charges. A mode's diffusivity sums its couplings to the others by the heat flux, and we gave that sum's delta function a Gaussian's standard deviation of 1 meV, which is four spacings of the lower half of the modes. The modes have Bose–Einstein statistics, and the structure is frozen at every temperature. Anharmonicity, the long free paths of sound waves, any electrons' heat and a film's interfaces are left out.", "known_error": "It usually reads low, and it failed its check on films. For about 55 bulk oxide glasses at room temperature, it gave a median 0.8 of the measured value, and 0.65 to 1.1 for eight in ten. About a quarter of those were measured as diffusivities, which we multiplied by our own heat capacities. For 19 oxide and nitride films the median was 0.8 too, but that range was 0.5 to 1.6, and it predicted the changes between one laboratory's films no better than assuming none. In–Zn and In–Ga–Zn oxides read 0.45 to 0.75, and no oxide of Hf or Zr could be checked. Other temperatures are nearly unchecked, and the cold values can be much lower still, as Si₃N₄'s was at 100 K.", "at_300_k_w_per_m_k": 0.533, "along_x_y_and_z_at_300_k_w_per_m_k": [0.56, 0.516, 0.523], "by_temperature_w_per_m_k": {"100 K": 0.285, "150 K": 0.378, "200 K": 0.446, "250 K": 0.496, "300 K": 0.533, "400 K": 0.58, "500 K": 0.608, "600 K": 0.625}}, "dielectric_response": {"method": "Perturbation theory in r²SCAN+rVV10 by our DFT code, on a shifted 2×2×2 mesh, with the ions' part from the harmonic modes at Γ. One soft mode can dominate that part in a cell.", "known_error": "These weren't themselves checked against measurements. In 356 oxide cells both constants were a median 2% above those of a method in VASP, whose static constant erred by about 25% against measured oxides. That one was 1.6 to 1.8 times too high for five of nine films with much La or Zr, and only 0.4 to 0.6 of the four highest measured constants, those of Nb₂O₅, SrTa₂O₆, LaLuO₃ and a bismuth borate.", "electronic_dielectric_constant": 4.51, "static_dielectric_constant": 22.4, "mean_born_charges_e": {"O": -2.35, "Ta": 6.42, "Te": 4.35, "Ti": 5.22}}, "run_times": ["r²SCAN+rVV10 relaxation, perturbation theory with a field and Allen–Feldman sums in our DFT code (98 atoms): 654 s on 16 vCPUs (AMD EPYC)."]}